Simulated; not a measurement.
{"formula": "RbAg2PS4", "space_group": "I-42m", "property": "spin–orbit splittings at the band edges", "method": {"name": "r²SCAN with spin–orbit coupling", "program": "dft", "known_error": "In our tests on 11 semiconductors with no atom heavier than tellurium, r²SCAN's split-off energies were typically 5% under the measured ones (in Carrier and Wei, arXiv:cond-mat/0403409), while its gaps are usually too narrow, and its spin splittings have had only one test against measurement (Sakano et al., arXiv:1205.3005)."}, "notes": ["The bands, and so the gap, were made self-consistent with spin–orbit coupling, with no atom moved.", "Coordinates of k are in the reciprocal axes of the conventional cell.", "The remaining notes are on the crystal's structure and ground state.", "r²SCAN+rVV10 puts Cu's and Ag's filled d levels too high, so such a compound's gap is typically 0.6 to 1.1 eV too narrow, and can close."], "caution": "The crystal's structure or ground state is in some doubt; see the notes after the results.", "structure": {"cell": {"a": 6.655, "c": 8.224}, "sites": [["Rb", "2a", 0, 0, 0], ["Ag", "4d", 0, 0.5, 0.25], ["P", "2b", 0, 0, 0.5], ["S", "8i", 0.1805, 0.1805, 0.3597]], "relaxed_in": "r²SCAN+rVV10", "starting_structure": "a calculated one from the Alexandria database"}, "values": {"r²SCAN_gap_without_the_coupling_eV": 1.59, "r²SCAN_gap_with_the_coupling_eV": 1.59, "valence_top_at": "zone-boundary point k = (0, 0, 1)", "conduction_bottom_at": "Γ", "valence_spin_splitting_meV": 0, "valence_spin_splitting_coefficient_α_eV_Å": "under 0.05", "conduction_spin_splitting_meV": 0, "conduction_spin_splitting_coefficient_α_eV_Å": "under 0.05"}, "ground_state": {"method": "r²SCAN+rVV10", "program": "dft", "energy_above_hull_meV_per_atom": 0, "magnetic_order": "none"}, "notes_on_the_results": {"notes": ["Without the coupling, neither edge is a threefold level that lies clear of the other bands, so no split-off energy is given.", "Spins at the valence edge: the band's two branches lie within 1 meV of each other. Near the zone-boundary point k = (0, 0, 1) they have no splitting that is linear in k, or one with a coefficient under 0.05 eV Å. The fit gives about 0.039, which is too small to be resolved here.", "Spins at the conduction edge: the band's two branches lie within 1 meV of each other. Near Γ they have no splitting that is linear in k, or one with a coefficient under 0.05 eV Å. The fit gives about 0.028, which is too small to be resolved here.", "The remaining notes are on the crystal's structure and ground state.", "The crystal's relaxation moved far from the starting structure.", "The crystal's relaxation began in space group I222 with 8 atoms in the primitive cell, and ended within 0.03 Å of the higher symmetry of space group I-42m."]}, "run_times": {"this_property": ["r²SCAN single point, 2 runs (8 atoms): 11 s (4×4×4 k-mesh) and 15 s (192 k-points) on 4 vCPUs (AMD EPYC).", "r²SCAN single point with band energies, 2 runs (8 atoms, 4×4×4 k-mesh): 11 s (bands at 8 k-points) and 21 s (bands at 76 k-points) on 4 vCPUs (AMD EPYC).", "r²SCAN+SOC single point with band energies (8 atoms, 4×4×4 k-mesh, with a search for the band edges over many further k-points): 15 s on 16 vCPUs (AMD EPYC).", "Together these used 7.9 vCPU-minutes."]}}